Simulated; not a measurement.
{"fragment": "Rh(C2H4)2Cp", "formula": "RhC9H13", "covered_by": "CO*, 12 in the cell, or 7.6 a nm²", "abbreviations": {"Cp": "cyclopentadienyl, C5H5"}, "face": "Rh(111)", "about": "Part of a network of reactions for the thermal atomic layer deposition of Rh on itself. The slab was cut from the crystal at rev-vdW-DF2's lattice (a = 3.811 Å), and is 6.6 Å thick, with its lowest 50% of atoms held. In rev-vdW-DF2's tests of this slab with Cl, CO and an adatom, a finer k-mesh than the energies' moved an energy of adsorption by up to 0.01 eV (0.6%), a wider cell (where the site was the same) by 0.04 eV (2.1%), and more held layers by 0.06 eV (3.0%), where the percentages are of those energies' mean size. The clean slab has no moment in rev-vdW-DF2, but r²SCAN+rVV10 has a magnetic state that is 3 meV an atom lower, which isn't used.", "method": "Plane-wave PAW DFT in our DFT code. rev-vdW-DF2 made the structures and vibrations, from starts that learned potentials proposed, and r²SCAN+rVV10, optB88-vdW and RPBE are single points on those structures. optB88-vdW is close kin to rev-vdW-DF2, so their agreement shows little. RPBE has no dispersion, so it binds large fragments too weakly, to the slab and to each other. A star marks what is adsorbed. Energies are electronic, with no zero-point energy unless they say so. PET-MAD ran with D3 dispersion. The slab is Rh100, with its lowest 50 atoms held, in a cell of 1.57 nm² by 27.5 Å, with a dipole correction. Its k-mesh is 2×2 shifted for structures and 3×3 for energies, which are extrapolated from a Gaussian smearing of 0.2 eV. Each energy had a search for lower electronic states. rev-vdW-DF2's also tested for a magnet, and the other methods have spin only where it found one. In a bond or a structure the slab's atoms are marked (s) and the layer's (l), and z is from the slab's highest atom under the layer alone. Atoms count as bonded within 1.22 times the sum of their covalent radii plus 0.1 Å, and hollows of different stacking aren't told apart. Wavenumbers are with the slab held still, so by the reduced mass the stretch of a bond to one of its atoms is too low, by up to about half where that atom is much the lighter. The layer is held still too, so the stretch of a heavy atom's bond to one of its light atoms can be several times too low. The layer's copies are spectators, and whatever the equation names is added to them. Every structure has that same count, which stay whole on the slab but are arranged anew, and its energy is taken against the layer alone, as its own search arranged it, which needn't be the lowest way. What is added can squeeze the spectators into the rest of a small cell, which can cost more than on a wide face at this coverage. Only a metal atom that is added, bare or in a complex, may bond to spectators, and not if one of its ligands is their like. Any other bond to one counts as another species, and so as another step. Whether such a layer would form, or last at a process's temperature, isn't tested here.", "the_layer_alone_in_rev-vdW-DF2": {"copies_by_their_bonds": {"C to 3 Rh": 9, "C to 1 Rh": 3}}, "known_errors": ["Against 9 binding energies of H, O and small molecules on Ru, Rh and Ir, derived from measurements, the mean absolute error was 0.33 eV (29% of the mean size) in rev-vdW-DF2, 0.49 (43%) in r²SCAN+rVV10, 0.33 (29%) in optB88-vdW and 0.29 (25%) in RPBE. In rev-vdW-DF2, all of them were too strong. RPBE's error is mostly that of NH₃ and two alkanes, which it binds too weakly or not at all. In rev-vdW-DF2, 7 differences between them of over 0.2 eV (0.61 on average) were 25% off, and 100% had the right sign. So rev-vdW-DF2 missed our pass mark (0.2 eV and 25%, with differences under 50% off and 85% right in sign). Trends between faces are barely tested. No measured case had a halogen, a precursor or a large ligand, or was on Mo or a compound.", "In all 26 whole reactions that were checked against tabulated enthalpies (of metal halides, carbonyls and RuO₄), all four methods put the way from the gaseous precursor to the film too far uphill, by a mean 1.6 to 1.9 eV a molecule (47% to 57% of the mean size). Their spread doesn't show this error, and how it's shared among the steps is unknown.", "That check is of clean faces. Among spectators only two values were checked, water's binding among O on Ru and CO's barrier to burning among O on Rh (with 0.44 of a layer, against the measured 0.5), and the mean absolute error was 0.18 eV (20% of the mean size) in rev-vdW-DF2, 0.33 (37%) in r²SCAN+rVV10, 0.18 (21%) in optB88-vdW and 0.27 (30%) in RPBE. These are too few for a pass.", "A lower arrangement may exist. A fragment that is no step's reactant has seldom had such a start.", "Of 161 random states and tops on covered faces, a search twice as long from another seed found one lower by over 0.1 eV for 29 (18%), by 1.12 eV at most, and only a higher one for 25. It found one for 1 of the 2 that had none.", "In 14 random cases with no spin in the narrower cells, VASP's r²SCAN+rVV10 gave the saddles' heights over their two ends within 0.008 eV of this program's on average (1.0% of their mean size), and 0.04 eV at worst."], "search": "The learned potential PET-MAD relaxed 56 starts, and then 32 changes to the lowest. The starts brought the free molecule down onto the layer or into a hole in it, or took its poses from the clean face, so a lower form may lie behind a barrier. Another learned potential relaxed the lowest again. DFT relaxed 6 of the proposed structures. The given state is from one that was taken from the path of a step.", "reaction": "Rh(C2H4)2Cp(g) → Rh(C2H4)2(Cp)*", "its_energy_eV": {"covered": {"rev-vdW-DF2": -2.17, "r²SCAN+rVV10": -2.62, "optB88-vdW": -2.16, "RPBE": 0.41, "range": "3.03 eV, 165% of their mean size (0.46 eV without RPBE)", "signs": "differ, but only by RPBE's"}, "clean": {"rev-vdW-DF2": -1.41, "r²SCAN+rVV10": -1.77, "optB88-vdW": -1.38, "RPBE": 0.27}}, "rise_from_the_clean_face_eV": {"rev-vdW-DF2": -0.77, "r²SCAN+rVV10": -0.85, "optB88-vdW": -0.78, "RPBE": 0.14, "range": "0.99 eV, 156% of their mean size (0.08 eV without RPBE)", "signs": "differ, but only by RPBE's"}, "in_rev-vdW-DF2": {"bonded": "C to 1 Rh (×5)", "bonded_on_the_clean_face": "C to 1 Rh (×5)", "bonds_to_the_slab_Å": {"C14–Rh(s)": [2.33], "C16–Rh(s)": [2.16], "C18–Rh(s)": [2.28], "C20–Rh(s)": [2.26], "C22–Rh(s)": [2.28]}, "own_bonds_Å": {"Rh1–C2": 2.13, "Rh1–C5": 2.13, "C2–C5": 1.41, "Rh1–C8": 2.13, "Rh1–C11": 2.14, "C8–C11": 1.41, "Rh1–C14": 2.28, "Rh1–C16": 2.4, "C14–C16": 1.49, "Rh1–C18": 2.33, "C16–C18": 1.48, "Rh1–C20": 2.36, "C18–C20": 1.46, "Rh1–C22": 2.33, "C14–C22": 1.46, "C20–C22": 1.47}, "bader_charge_e": 0.54, "bader_charges_e": {"Rh1": 0.52, "C2": -0.07, "C5": -0.08, "C8": -0.07, "C11": -0.07, "C14": -0.17, "C16": -0.13, "C18": -0.17, "C20": -0.14, "C22": -0.14}, "work_function_eV": {"the_layer_alone": 6.87, "with_it": 5.42}, "wavenumbers_cm-1": "33 46 50 84 89 100 109 146 165 185 208 234 285 313 343 384 403 444 470 502 541 661 700 737 754 802 805 809 831 841 898 899 906 918 919 925 959 974 974 982 994 1001 1013 1182 1187 1210 1211 1219 1229 1252 1315 1320 1425 1434 1491 1502 3019 3023 3026 3028 3029 3095 3097 3110 3116 3120 3121 3129 3134", "to_the_nearest_spectators_Å": ["H21–O(l) 2.45", "H19–O(l) 2.48", "H15–O(l) 2.48"], "structure_Å": "Rh1 0.00 0.00 4.05; C2 -1.44 -0.58 5.51; H3 -2.41 -0.68 5.01; H4 -1.44 0.09 6.37; C5 -0.47 -1.59 5.39; H6 -0.66 -2.48 4.78; H7 0.30 -1.71 6.16; C8 1.37 0.78 5.48; H9 2.35 0.81 4.99; H10 1.33 0.23 6.42; C11 0.40 1.76 5.20; H12 -0.40 1.98 5.91; H13 0.62 2.57 4.49; C14 0.87 0.82 2.11; H15 1.67 1.51 2.37; C16 1.04 -0.65 1.98; H17 1.89 -1.17 2.45; C18 -0.33 -1.20 2.09; H19 -0.56 -2.23 2.36; C20 -1.30 -0.11 2.09; H21 -2.34 -0.19 2.40; C22 -0.55 1.15 2.10; H23 -0.97 2.11 2.41; Rh(s) 0.21 1.43 -0.04; Rh(s) 1.52 -0.90 -0.11; Rh(s) -1.14 -0.89 -0.03; O(l) -3.77 -2.18 2.51; O(l) 0.35 -4.53 2.52; O(l) 2.98 3.60 2.64"}, "run_times": ["a search for a fragment's layers with the learned potential PET-MAD (162 atoms): 3,281 s on 16 vCPUs (AMD EPYC).", "anneals by molecular dynamics, and relaxations with a learned potential, and not DFT (124 atoms): 139 s on one shared H100.", "relaxations with a learned potential, and not DFT, 2 runs (124 to 147 atoms): 2 to 5 s each on one shared H100.", "rev-vdW-DF2 relaxation of a slab in our DFT code, 10 runs (124 to 147 atoms): 182 to 4,251 s each on 16 vCPUs (AMD EPYC, Intel Xeon).", "rev-vdW-DF2 single point on a slab in our DFT code, with a search for lower electronic states, 4 runs (124 to 147 atoms): 228 to 2,929 s each on 16 vCPUs (AMD EPYC, Intel Xeon).", "a search for a fragment's poses with the learned potential PET-MAD (123 atoms): 1,338 s on 16 vCPUs (AMD EPYC).", "a search for a fragment's poses among spectators with the learned potential PET-MAD (147 atoms): 512 s on 16 vCPUs (Intel Xeon).", "r²SCAN+rVV10 single point on a slab in our DFT code, with a search for lower electronic states, 2 runs (124 to 147 atoms): 432 to 824 s each on 16 vCPUs (AMD EPYC, Intel Xeon).", "optB88-vdW single point on a slab in our DFT code, with a search for lower electronic states, 2 runs (124 to 147 atoms): 138 to 193 s each on 16 vCPUs (AMD EPYC).", "RPBE single point on a slab in our DFT code, with a search for lower electronic states, 2 runs (124 to 147 atoms): 109 to 138 s each on 16 vCPUs (AMD EPYC, Intel Xeon).", "rev-vdW-DF2 force constants of an adsorbate by finite differences in our DFT code, 4 runs (147 atoms): 1,372 to 4,529 s each on 16 vCPUs (AMD EPYC, Intel Xeon)."]}